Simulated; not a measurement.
{"formula": "Cs2AmO2F4", "space_group": "C2/m", "property": "magnetic ordering temperature, exchange couplings and magnons", "method": {"name": "r²SCAN fit to collinear orders' energies, with a classical Monte Carlo", "program": "The DFT code and UppASD 6.0.2", "known_error": "Our tests had too few crystals with such spins to give its error."}, "notes": ["These values belong to the calculated collinear order, which may well not be the real one, and another order would have others.", "The couplings are from the energies of collinear orders, with the relaxed crystal held. 18 runs were made, in cells of up to 36 atoms. The k-meshes have 12 to 36 points.", "The Curie–Weiss temperature is much rougher than an ordering temperature, and can have the wrong sign where couplings compete.", "With the same couplings, quantum spins S would have mean-field and Curie–Weiss temperatures (S + 1)/S times as large as these classical ones.", "The remaining notes are on the crystal's structure and ground state.", "Nearly all the compounds of Am from which the hull is built are copies of like elements' compounds, so a missing competing phase is likelier than usual.", "A partly filled 5f shell has several states in r²SCAN, and a calculation can end in one that is up to 0.1 eV per atom above the lowest, with another gap and another ranking of the magnetic orders. In our tests against measurement, r²SCAN bound trivalent americium too weakly, by about 0.8 eV for each Am atom, and tetravalent by 0.4. So it can make americium divalent where it really isn't.", "r²SCAN puts the filled 5f levels of americium too high and the empty ones too low, so the real gap may be much wider than r²SCAN's, as it was by 1.5 to 2 eV in our tests of three dioxides.", "With spin–orbit coupling a gap in r²SCAN is usually too narrow, so it needn't be nearer the real one than the gap without.", "r²SCAN can choose the wrong magnetic order, or give one to a crystal that really has none."], "caution": "Some of these results are doubtful; see the notes after them.", "values": {"curie_temperature_K": null}, "structure": {"cell": {"a": 10.924, "b": 6.766, "c": 4.903, "beta": 90.5}, "sites": [["Cs", "4i", 0.3423, 0, 0.7034], ["Am", "2a", 0, 0, 0], ["O", "4i", 0.1214, 0, 0.2369], ["F", "8j", 0.0912, 0.2465, 0.7884]], "relaxed_in": "r²SCAN", "starting_structure": "a guess, made by putting other elements into another crystal's structure, with its cell estimated from like compounds, by learned potentials and a fit to DFT's volumes"}, "ground_state": {"method": "r²SCAN", "program": "dft", "energy_above_hull_meV_per_atom": 0, "magnetic_order": "ferromagnetic", "kind_of_order_is_decided_in_this_method": false}, "notes_on_the_results": {"notes": ["Because of the f moments of Am, none of the figures below is given as a value.", "They are fitted to E = −Σ J e·e over pairs of unit vectors, so a positive J favours parallel spins. There are 6 couplings, out to 8.4 Å, which take in those of longer bonds. The fit misses the energies by 0.00 meV per spin, where those energies span 0.20 meV per spin. The spins are Am 3.0 μB, by the orders' net moments. Spin–orbit coupling is left out, and the functional describes the f moments of Am badly, so what follows may be far from the truth.", "The chief couplings in meV, each with the first atom's number of such neighbours: Am–Am +0.07 (2 at 4.90 Å), 0.00 (4 at 6.42 Å), −0.02 (2 at 6.77 Å), 0.00 (4 at 8.05 Å), 0.00 (4 at 8.11 Å), 0.00 (4 at 8.36 Å).", "All of one atom's couplings add up to: Am +0.13 meV.", "Cooled in UppASD, the model ends in a spiral or canted state, 0.04 meV per spin below this order. That gain is 36.7% of the cooled state's energy. In that state the Am–Am pairs at 6.42 Å that are parallel in this order have a mean cosine of +0.08, and the Am–Am pairs at 6.77 Å that are parallel in this order have a mean cosine of −0.98.", "In a classical Monte Carlo (UppASD) the cooled state orders at 0.32 K, against 0.76 K in mean field. That state isn't the collinear order that was calculated. In one direction its order has next to no stiffness, since its layers or chains are hardly coupled or since couplings cancel, and a lone layer or chain of such spins never quite orders. So the Monte Carlo's figure is only an estimate: the temperature at which the order spreads across the finite sample that was simulated, or across one of its layers. Whether and where the real crystal orders would depend on its anisotropy and on quantum fluctuations, which are left out. The Curie–Weiss temperature is +0.49 K for these classical spins.", "The remaining notes are on the crystal's structure and ground state.", "The ground state's moments on americium are the spins alone, without the orbital moments that spin–orbit coupling brings. The real moments on americium, and their order, may be quite different, or they may vanish.", "The magnetic order is undecided, since the lowest states are too close to rank with confidence."]}, "run_times": {"this_property": ["r²SCAN single point, 6 runs (18 atoms, spin-polarised): from 30 s (30 k-points) to 63 s (36 k-points) on 4 vCPUs (Intel Xeon), summing to 5.0 min.", "r²SCAN single point, 12 runs (spin-polarised): from 10 s (18 atoms, 24 k-points) to 73 s (36 atoms, 18 k-points) on 16 vCPUs, summing to 6.1 min.", "UppASD, classical Heisenberg Monte Carlo temperature scan with the model's ground state (1 spin and 10 couplings per cell, supercells of some thousands of spins): 58 s on 16 vCPUs (AMD EPYC).", "Together these used 2.2 vCPU-hours."]}}